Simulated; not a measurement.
{"formula": "NaLa(CO3)2", "space_group": "Pmc2_1", "property": "band gap", "method": {"name": "HSE06, without phonons or spin–orbit coupling, but for the values that name the coupling", "program": "dft"}, "notes": ["HSE06's band edges were sought on its k-mesh, at points where the ground state's bands lie at or near their edges, and where its own levels pointed to a narrower gap. So a place that symmetry doesn't fix is usually taken from those bands, and is only rough.", "Coordinates of k are in the reciprocal axes of the conventional cell."], "values": {"band_gap_eV": 6.63, "gap_type": "indirect", "valence_top_at": "zone-boundary point k = (0, 0.5, 0)", "conduction_bottom_at": "Γ", "least_direct_gap_eV": 6.72, "least_direct_gap_at": "near k = (0, 0.33, 0)", "band_gap_with_spin_orbit_eV": 6.62}, "structure": {"cell": {"a": 5.171, "b": 6.439, "c": 7.188}, "sites": [["Na", "2a", 0, 0.0231, 0], ["La", "2b", 0.5, 0.365, 0.2986], ["C", "2a", 0, 0.4675, 0.969], ["C", "2b", 0.5, 0.0863, 0.7161], ["O", "2a", 0, 0.3557, 0.3866], ["O", "2b", 0.5, 0.2673, 0.6385], ["O", "4c", 0.2174, 0.3788, 0.0049], ["O", "4c", 0.288, 0.0081, 0.2527]], "relaxed_in": "r²SCAN", "starting_structure": "a calculated one from the Materials Project"}, "ground_state": {"method": "r²SCAN", "program": "dft", "energy_above_hull_meV_per_atom": 0, "band_gap_eV": 4.75, "magnetic_order": "none"}, "notes_on_the_results": {"notes": ["The gap with spin–orbit coupling is HSE06's, less the 0.01 eV that the coupling takes from the gap in r²SCAN on this structure."], "on_the_method": {"known_error": "In our tests on 19 crystals other than halides to which it gave over 6 eV, HSE06 missed the measured gap, mostly an edge of absorption, by 0.65 eV on average, and was usually too narrow."}}, "run_times": {"this_property": ["HSE06 single point with band energies (20 atoms, 36 k-points, bands at 6 k-points): 24 s on 16 vCPUs (AMD EPYC).", "r²SCAN+SOC single point with band energies (20 atoms, 48 k-points, with a search for the band edges over many further k-points): 41 s on 16 vCPUs (AMD EPYC).", "Together these used 17 vCPU-minutes.", "Of these, the runs added for a study of the band edges with spin–orbit coupling (methods run: r²SCAN+SOC) used 11 vCPU-minutes.", "A calculation may also rest on runs that weren't added for it."]}}